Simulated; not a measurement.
{"formula": "Mn6AlGe", "space_group": "P4/mmm", "property": "magnetic ground state among collinear orders", "method": {"name": "r²SCAN", "program": "dft", "known_error": "On metals of V to Ni other than oxides and halides in our tests, it told rightly whether a magnet has a net moment or is an antiferromagnet in 82 of 96, made strong magnets' net moments 14% too large on average, and gave moments to 13 of 22 that have no magnetic order. Its competing phases and elements may have used any of our builds. Put on one zero, their energies agreed within 0.13 meV per atom in nine of ten, but about one magnetic run in fifty ended in another state."}, "notes": ["The moments are spins alone, and a site's is that within a sphere whose radius is about 0.4 of its atom's shortest bond.", "A label such as Mn1 counts that element's sites, in the structure's order.", "Moments that are too large can reverse the polarisation's sign, as they do in iron.", "In our tests r²SCAN made most magnetic metals' net moments too large, a few by over half. A weak moment can be several times too large, and even a large one may not be real.", "r²SCAN's large moments on Mn made several metals' volumes over 5% too large in our tests."], "caution": "Some of these results are doubtful; see the notes after them.", "values": {"magnetic_order": "ferrimagnetic", "kind_of_order_is_decided_in_this_method": null, "net_moment_μB_per_formula_unit": 3.1, "magnetisation_T": 0.35, "site_moments_μB": {"Mn1": -3.63, "Mn2": -3.59, "Mn3": 2.67, "Al": -0.09, "Ge": -0.09}, "spin_polarisation_at_fermi_level_percent": -72, "list_of_orders": [{"order": "an order that has the ground state's share of opposed spins among its nearest pairs (spins opposed in all of the Mn1–Mn3 pairs at 2.62 Å, all of the Mn2–Mn3 pairs at 2.63 Å and none of the Mn3–Mn3 pairs at 3.61 Å)", "energy_meV_per_magnetic_atom": -222}, {"order": "spins opposed in all of the Mn1–Mn3 pairs at 2.62 Å, none of the Mn2–Mn3 pairs at 2.63 Å and none of the Mn3–Mn3 pairs at 3.61 Å", "energy_meV_per_magnetic_atom": -124}, {"order": "spins opposed in none of the Mn1–Mn3 pairs at 2.62 Å, all of the Mn2–Mn3 pairs at 2.63 Å and none of the Mn3–Mn3 pairs at 3.61 Å", "energy_meV_per_magnetic_atom": -117}, {"order": "parallel spins", "energy_meV_per_magnetic_atom": 0}]}, "structure": {"cell": {"a": 3.797, "c": 7.263}, "sites": [["Mn", "1a", 0, 0, 0], ["Mn", "1d", 0.5, 0.5, 0.5], ["Mn", "4i", 0, 0.5, 0.2487], ["Al", "1b", 0, 0, 0.5], ["Ge", "1c", 0.5, 0.5, 0]], "relaxed_in": "r²SCAN", "starting_structure": "a calculated one from the Open Quantum Materials Database"}, "ground_state": {"method": "r²SCAN", "program": "dft", "energy_above_hull_meV_per_atom": 0}, "notes_on_the_results": {"notes": ["By their coarse meshes of k-points, the list's energies can be several meV off.", "The polarisation is averaged over about 0.1 eV, and is negative since it favours the minority spin.", "The crystal's relaxation moved far from the starting structure.", "Spins are opposed in all of the Mn1–Mn3 pairs at 2.62 Å and in all of the Mn2–Mn3 pairs at 2.63 Å.", "This is the lowest state found from 44 collinear starts and from another calculation's result. The list's distances and energies, per Mn, are from rougher runs with fewer k-points, on one structure close to the final one. With the two compared states relaxed and with the full k-points, this state lies 158 meV per Mn below parallel spins. The list leaves out further states.", "Parallel spins end 64 meV per Mn lower from a later start than from an earlier one, which may come from another structure, other moments or another filling of the orbitals.", "The search for the ground state also went on from the structure and moments of another calculation of this crystal, which had ended lower than its usual starts, and whose times aren't counted here.", "An antiferromagnet with a longer period may be lower."]}}